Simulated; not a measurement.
{"formula": "La5MnOs3O16", "space_group": "P-1", "property": "refractive index and optical absorption", "method": {"name": "r²SCAN+U by independent particles, moved to HSE06's gap, without excitons, local fields, phonons or spin–orbit coupling", "program": "dft", "known_error": "We have no test on magnets, and in our tests on 54 other crystals with direct gaps over 1.2 eV, it missed the refractive index measured below the gap by 3% on average."}, "notes": ["Spin–orbit coupling, which is left out, may change the gap and this spectrum.", "The onsets share the error of HSE06's gap. In our tests on 44 magnetic insulators of 3d metals, HSE06 missed the measured gap, mostly an edge of absorption, by 0.7 eV on average, and was usually too wide.", "The remaining notes are on the crystal's structure and ground state.", "With spin–orbit coupling a gap in r²SCAN+U is usually too narrow, so it needn't be nearer the real one than the gap without.", "The magnetic orders were compared without spin–orbit coupling, which is strong on Os, and can change which is lowest.", "r²SCAN+U can choose the wrong magnetic order, or give one to a crystal that really has none."], "caution": "Some of these results are doubtful; see the notes after them.", "structure": {"cell": {"a": 5.665, "b": 5.672, "c": 10.17, "alpha": 93.97, "beta": 93.65, "gamma": 90.82}, "sites": [["La", "1a", 0, 0, 0], ["La", "2i", 0.0312, 0.5043, 0.7078], ["La", "2i", 0.4911, 0.972, 0.296], ["Mn", "1h", 0.5, 0.5, 0.5], ["Os", "1b", 0, 0, 0.5], ["Os", "2i", 0.4476, 0.4462, 0.1074], ["O", "2i", 0.0771, 0.0763, 0.6877], ["O", "2i", 0.1782, 0.2912, 0.4665], ["O", "2i", 0.2137, 0.6897, 0.1309], ["O", "2i", 0.2303, 0.2234, 0.1751], ["O", "2i", 0.2962, 0.8179, 0.4953], ["O", "2i", 0.3014, 0.779, 0.8688], ["O", "2i", 0.3165, 0.3087, 0.9317], ["O", "2i", 0.4607, 0.4604, 0.7032]], "relaxed_in": "r²SCAN+U (U = 1.7 eV on Mn)", "starting_structure": "a calculated one from the Materials Project"}, "values": {"refractive_index_at_long_wavelengths": 2.42, "electronic_permittivity": 5.87, "refractive_index_at_589_nm": 2.72, "refractive_index_at_589_nm_by_polarisation": {"at 46° from a": 2.55, "at 40° from b": 2.68, "at 15° from c": 2.91}, "birefringence_at_long_wavelengths": 0.208, "birefringence_at_589_nm": 0.358, "abbe_number": null, "onset_of_direct_absorption_at_1_per_μm_eV": 2.19, "onset_above_band_gap_eV": 0.41, "onset_of_direct_absorption_at_10_per_μm_eV": 2.45, "direct_absorption_at_589_nm_per_μm": 0.16, "efficiency_of_an_ideal_solar_cell_0.5_μm_thick_by_direct_absorption_percent": 14.6}, "ground_state": {"method": "r²SCAN+U", "program": "dft", "energy_above_hull_meV_per_atom": 0, "magnetic_order": "antiferromagnetic"}, "notes_on_the_results": {"notes": ["Every transition is moved up by 1.14 eV, which makes the least direct gap 2.06 eV, as in HSE06. The band gap in HSE06 is 1.78 eV, and without phonons nothing is absorbed between the two.", "The transition across r²SCAN+U's least direct gap is forbidden or nearly so: its Kane energy 2|p|²/m is under 0.01 eV. The first transition at that point whose mean Kane energy is 1 eV or more lies 2.82 eV higher.", "Some polarisation reaches 1 per μm at 2.16 eV, and at 2.32 eV all of them do, a spread of 0.16 eV. The first polarisation lies at 34° from c and the last at 34° from a, 86° apart.", "Up to 9 eV, the mean ε₂, smoothed by 0.1 eV, has peaks of 3.8 at 2.9 eV and 6.5 at 4.8 eV.", "Light of 589 nm lies above the direct gap, so the index there is the real part of a complex one, which we haven't tested and which can change fast with the wavelength. The mean index rises by 0.3938 from 656 to 486 nm, for an Abbe number of 4.4, which doesn't count, since the crystal absorbs at or near those wavelengths.", "Sunlight (AM1.5G) offers 20.2 mA/cm² above the band gap of 1.78 eV, of which a film 500 nm thick on a mirror, with no reflection at its front, absorbs 10.8 by direct transitions. With only the radiative loss of a perfect absorber with that gap, a film's efficiency would be 14.6%. That is as uncertain as the absorption near the edge.", "The shift exceeds the gap that it corrects, so the strength of the absorption near the edge is uncertain. Where that absorption is strong, the index is uncertain too, even at long wavelengths. In a magnet one shift for all transitions is crude, and those within an ion's own shell, which colour many such crystals, are missing. If p, d or f levels of Os form a band edge, spin–orbit coupling mixes them, which can brighten a weak or forbidden transition, though not one that parity forbids, and can shrink the spread between polarisations. r²SCAN+U misplaces the f levels of La, so the transitions from or to them are unreliable.", "HSE06 can hold up moments and open a false gap in a compound of a 4d or 5d metal that is really a metal, as many ruthenates and molybdates are.", "The remaining notes are on the crystal's structure and ground state.", "The ground state's band edges weren't searched for again with spin–orbit coupling, so its gap with that may be too wide.", "The crystal has moments on Os, which has no U, and in our tests on such compounds the gap in r²SCAN+U was typically a third of HSE06's."]}, "run_times": {"this_property": ["HSE06 single point with band energies (50 atoms, 12 k-points, bands at 7 k-points, spin-polarised): 2.8 min on 32 vCPUs (AMD EPYC).", "r²SCAN+U single point with independent-particle optics (50 atoms, 64 k-points, 302 empty bands, k·p interpolation between the k-points, spin-polarised): 2.0 h on 32 vCPUs (AMD EPYC).", "r²SCAN+U single point with independent-particle optics (50 atoms, 64 k-points, 1 k-point for the optics, 223 empty bands, spin-polarised): 7.4 min on 16 vCPUs (AMD EPYC).", "Together these used 66 vCPU-hours."]}}